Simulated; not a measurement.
{"formula": "Ba2Cu(OH)6", "space_group": "P2_1/c", "property": "lattice thermal conductivity", "of": {"temperature_K": 300}, "method": {"name": "the phonons' Boltzmann equation with three-phonon, four-phonon and isotope scattering but none by spins, and wave-like tunnelling between branches, on forces from r²SCAN", "program": "The DFT code, phono3py 4.13 and FourPhonon 1.3, with our own scripts for the force constants", "known_error": "In our tests near 300 K, some in PBEsol, crystals that were too anharmonic for this method or had imaginary modes came out at 0.3 to 4 times the measured value."}, "notes": ["The forces are those of the antiferromagnetic state that was calculated, at 0 K. Heat that the spins carry is left out, and so is their scattering of phonons. That scattering would lower the lattice's part, above all where the spins are disordered. In our test at 300 K, MnF₂, MnO and MnTe, and NiO and Fe₂O₃ with a U, came out at 0.7 to 1.4 times their measured conductivities, but Cr₂O₃ at 3.4 times.", "Wavevectors q are in the reciprocal axes of the conventional cell.", "The remaining notes are on the crystal's structure and ground state.", "r²SCAN can choose the wrong magnetic order, or give one to a crystal that really has none."], "caution": "Some of these results are doubtful; see the notes after them.", "values": {"conductivity_W_per_m_K": null}, "structure": {"cell": {"a": 6.011, "b": 6.504, "c": 10.038, "beta": 124.08}, "sites": [["Ba", "4e", 0.2858, 0.0693, 0.7485], ["Cu", "2a", 0, 0, 0], ["O", "4e", 0.1389, 0.0266, 0.2279], ["O", "4e", 0.1905, 0.7383, 0.0388], ["O", "4e", 0.451, 0.2492, 0.0602], ["H", "4e", 0.2703, 0.5811, 0.7921], ["H", "4e", 0.2789, 0.7372, 0.9814], ["H", "4e", 0.3455, 0.1488, 0.4782]], "relaxed_in": "r²SCAN", "starting_structure": "a measured one from the Crystallography Open Database"}, "ground_state": {"method": "r²SCAN", "program": "dft", "energy_above_hull_meV_per_atom": 0, "magnetic_order": "antiferromagnetic", "kind_of_order_is_decided_in_this_method": false}, "notes_on_the_results": {"notes": ["The conductivity isn't settled, since the calculation gives its phonons a mean width of 9.0% of their frequencies, which is too wide for the method, whose limit is 8%. That width may be the method's error, since the crystal has stiff bonds, with phonons up to 3714 cm⁻¹, and where such bonds swing, as in a molecular ion, this method can overstate four-phonon scattering. Without four-phonon scattering, whose calculated rates are unsure once they are so high, the mean width would be 3.2%. The fitted force constants give no imaginary phonon.", "The solution itself came to 1.96 W/(m K), as a mean over directions. That and the figures below may be far off, and count as no values. In our tests, crystals that were too anharmonic mostly came out at 0.4 to 0.9 times their measured conductivities, but CuI at 4 times. The force constants were fitted to the forces in 70 randomly displaced supercells, with Born charges found by perturbation theory with PBEsol+U, on the crystal as relaxed in that, with a U of 7 eV on Cu.", "By direction, the solution came to 1.67 W/(m K) along a, 2.10 along b and 2.00 along c, and its principal values are 1.67, 2.10 and 2.11. The lowest lies 4° from a.", "The heat capacity is 2.36 MJ/(m³ K). In displacements as large as classical thermal motion's, the cubic forces are 23% of the harmonic ones. The strongest bonds set that figure, which says little of a loosely held atom. Over all the modes, most of which carry little heat, the phonons' widths are on average 9.0% of their frequencies, and would be 3.2% without four-phonon scattering. Four-phonon collisions make 18% of the scattering of those that carry the heat.", "Half of the heat is carried by phonons below 40 cm⁻¹, and nine tenths below 89, in a spectrum that reaches 3714 and whose widest gap runs from 1064 to 3398. Half is carried by free paths of over 21 nm, in modes that hold 0.59% of the heat capacity. Half is carried by phonons that are faster than 2.3 km/s, and half by those that live longer than 7.5 ps. These medians follow whichever modes still carry the heat, so more scattering can raise them.", "By frequency, in steps of 20 cm⁻¹ from zero, the shares of the heat are 4, 46, 30, 8, 4, 2, 1 and 1%, with 5% above 160. By branch, counted from the lowest at each wavevector, the first 6 carry 30, 25, 28, 4, 2 and 1%, and the other 84 together 12%.", "These are the 8 modes with the largest shares of the heat on this mesh of 147 wavevectors, each with its number of equivalent wavevectors, its frequency, speed and lifetime, and their joint share: branch 3 at q = (0, 1/7, 0), ×2, 30 cm⁻¹, 3.9 km/s, 33 ps, 7.9%; branch 1 at q = (0, 1/7, 0), ×2, 17 cm⁻¹, 2.3 km/s, 48 ps, 3.9%; branch 1 at q = (1/7, 0, −1/3), ×2, 27 cm⁻¹, 2.5 km/s, 22 ps, 3.8%; branch 3 at q = (1/7, 1/7, 0), ×4, 49 cm⁻¹, 3.6 km/s, 7.6 ps, 3.6%; branch 2 at q = (1/7, 1/7, 0), ×4, 30 cm⁻¹, 2.6 km/s, 15 ps, 3.5%; branch 1 at q = (1/7, 0, 0), ×2, 23 cm⁻¹, 2.5 km/s, 22 ps, 3.2%; branch 3 at q = (1/7, 0, −1/3), ×2, 47 cm⁻¹, 3.9 km/s, 7.5 ps, 3.1%; branch 3 at q = (1/7, 1/7, −1/3), ×4, 57 cm⁻¹, 3.5 km/s, 5.8 ps, 3.1%. The modes nearest Γ also stand for the longer waves that the mesh misses, so their shares, and those of the lowest frequencies, depend on the mesh. The four-phonon rates are sampled at random, so the lifetime and share of a mode that is scattered mostly that way can be far off.", "It would be 19% higher without four-phonon scattering, the same with one isotope of each element, and the same by relaxation times. Tunnelling between modes gives 27% of it, or 0.53 W/(m K), which is left out of the shares of the heat above. Our own correction for the longest sound waves, which phono3py's mesh samples poorly, gives 15% of the conductivity. In grains of 100 nm, whose walls scatter every phonon, it is 1.62 W/(m K), or 83% as much. That includes 0.53 W/(m K) of tunnelling, which was calculated again with the walls' scattering added to the modes' widths. Of the heat in those grains, tunnelling aside, half is carried below 47 cm⁻¹ and nine tenths below 103, and the lowest three branches carry 76%. With tunnelling, the conductivity within such a grain is 1.41 W/(m K) along a, 1.64 along b and 1.69 along c. Tunnelling isn't calculated again for the mean values without four-phonon scattering and with one isotope of each element, but is held at 0.53 W/(m K).", "By the fitted force constants, the lowest optical mode at Γ is 70 cm⁻¹, moving the atoms mostly along b, with 45% of its kinetic energy on Ba, 28% on Cu and 25% on O; and the lowest mode of the waves that double the cell, at q = (0, 0, 1/2), is 45 cm⁻¹, moving the atoms mostly along a, with 70% of its kinetic energy on Ba, 17% on O and 12% on Cu. A mode can be low because its atoms are heavy, so these shares needn't show which atom is held most loosely.", "At 300 K its phonons are strongly damped. Heat then also shifts their frequencies, which is left out, and can change the value by a third or more. The widths and the four-phonon share may be too high, and the conductivity too low, since the crystal has stiff bonds, with phonons up to 3714 cm⁻¹, and where such bonds swing, as in a molecular ion, this method can overstate four-phonon scattering. Hydrogen's zero-point motion is large, and its effect on the force constants is left out. In our test, r²SCAN gave LiH 1.5 times its measured conductivity, and NaH 3 times a pressed pellet's.", "A separate calculation of its harmonic spectrum, by frozen waves, found no imaginary mode at its own wavevectors.", "The remaining notes are on the crystal's structure and ground state.", "The magnetic order is undecided, since the lowest states are too close to rank with confidence.", "The gap depends on the order: in r²SCAN and on the same k-points, another state, with a net moment of 1.0 μB per formula unit, has a gap that is 0.12 eV narrower.", "Without a U, the gap in r²SCAN of a compound with moments on an open d shell can be several times too narrow."]}, "run_times": {"this_property": ["Drawing of randomly displaced supercells: 5 s on 4 vCPUs (Intel Xeon).", "r²SCAN single point, 74 runs (spin-polarised): from 13 s (120 atoms, 4 k-points) to 64 s (150 atoms, 12 k-points) on 16 vCPUs (AMD EPYC), summing to 41 min.", "PBEsol+U single point, 3 runs (30 atoms, spin-polarised): from 10 s (36 k-points) to 26 s (120 k-points) on 16 vCPUs (AMD EPYC), summing to 47 s.", "PBEsol+U search for the lowest filling of the orbitals (30 atoms, 8 k-points, spin-polarised, light settings): 15 s on 4 vCPUs (AMD EPYC).", "PBEsol+U relaxation (30 atoms, 36 k-points, spin-polarised, 7 steps): 27 s on 16 vCPUs (AMD EPYC).", "PBEsol+U single point with band energies, 2 runs (30 atoms, 120 k-points, spin-polarised): 27 s (bands at 45 k-points) and 48 s (bands at 131 k-points) on 16 vCPUs.", "PBEsol+U DFPT permittivity and Born charges with their ground state (30 atoms, 54 k-points, further k-points of its own for the field's response, spin-polarised): 66 s on 16 vCPUs (AMD EPYC).", "phono3py and FourPhonon, phonon Boltzmann transport with three-phonon scattering and randomly sampled four-phonon processes, after a fit of force constants to given forces (30 atoms, 147 three-phonon q-points): 7.4 min on 16 vCPUs (AMD EPYC).", "Together these used 14 vCPU-hours."]}}